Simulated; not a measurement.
{"material": "amorphous P₀.₈Si₀.₂O₂.₀₆N₀.₂₃ on GaN", "family": "amorphous insulators on GaN and silicon carbide", "design": {"channel": "GaN", "host": "P", "guest": "Si", "share": 0.2, "nitrogen": 0.1}, "what": "one periodic stack of amorphous P₀.₈Si₀.₂O₂.₀₆N₀.₂₃ and GaN(0001), with two interfaces", "formula": "Ga120H18N129O82P29Si7", "method": "Quenched from the melt with the learned potential PET-MAD, and partly relaxed in r²SCAN with the channel's inner planes held. The barriers use this stack's line-up, HSE06 edges for the channel, and dielectric-dependent PBE0 edges for the vibrating glass. The channel is two mirrored halves, whose backs are capped with hydrogen and face each other across a gap.", "check_against_measurements": {"summary": "Barriers for holes were compared with 18 photoemission values from three groups, mostly of simple oxides on GaN. A change of insulator within one group's values was 0.63 eV off, against 1.03 eV for predicting no change, but among the metal oxides alone it was hardly better than predicting no change. Barriers for electrons failed the same check (1.6 eV off, no better than no change), and oxynitrides, the interface's own dipole and the other properties are unchecked.", "properties": {"barrier for holes": {"bar": "missed, with an error in a change of 0.63 eV, where 0.5 was allowed and predicting no change gives 1.03", "least_change_taken_as_resolved": "0.65 eV"}}, "failed": {"barrier for electrons": "an error in a change of 1.63 eV, against a bar of 0.50 and 1.60 for predicting no change"}}, "known_limit": "Against 12 measured cases on GaN and SiC, ten of this method's conduction edges were within about 0.8 eV, as often high as low. MgO's was about 3 eV too low, and that of an oxide of Al and Ti 1.5 eV too high. So a change in the barrier for electrons between insulators was no better than predicting none.", "caveats": ["By our own rule, a cell is partly crystallised if its cations' strongest Bragg peak is over half a perfect crystal's. Glassy ones have 0.15 to 0.4 of it, and some lie between.", "The hybrid's gaps of these glasses can miss those of real films by about 2 eV either way. Silica's is 9.9 eV against a measured 8.9 (Afanas'ev and Stesmans, 2000), and MgO's barriers on GaN are 2.3 eV for holes and 0.1 for electrons, against a measured 1.2 and 2.8 (Supardan and colleagues, 2019)."], "quench_ps": 13.8, "partly_crystallised": false, "strongest_bragg_peak_of_the_cations": 0.22, "barriers_ev": {"electrons": 4.452, "holes": 1.312}, "r2scan_gap_at_one_k_point_ev": 1.11, "largest_force_left_ev_angstrom": 0.907, "structure_from_learned_potential": {"lattice_angstrom": [[9.567, 5.524, 0.0], [-9.567, 5.524, 0.0], [0.0, 0.0, 49.22]], "sites_fractional": [["Ga", 0.9933, 0.4974, 0.5717], ["Ga", 0.1631, 0.8311, 0.5699], ["Ga", 0.0001, 0.9971, 0.5694], ["Ga", 0.1697, 0.3379, 0.5707], ["Ga", 0.334, 0.6613, 0.57], ["Ga", 0.3324, 0.1641, 0.5699], ["Ga", 0.5014, 0.497, 0.5698], ["Ga", 0.6672, 0.837, 0.5697], ["Ga", 0.4926, 0.9918, 0.5696], ["Ga", 0.6602, 0.3279, 0.5689], ["Ga", 0.8305, 0.6657, 0.5685], ["Ga", 0.8397, 0.1663, 0.5688], ["N", 0.1644, 0.6628, 0.5587], ["N", 0.3303, 0.9963, 0.5567], ["N", 0.1649, 0.1674, 0.5581], ["N", 0.3366, 0.4976, 0.5562], ["N", 0.4981, 0.8301, 0.5568], ["N", 0.4943, 0.3286, 0.5555], ["N", 0.6649, 0.6694, 0.5573], ["N", 0.8352, 0.9985, 0.5561], ["N", 0.6658, 0.16, 0.5585], ["N", 0.8274, 0.4964, 0.5571], ["N", 0.9991, 0.8314, 0.5554], ["N", 0.0009, 0.3357, 0.5574], ["Ga", 0.1663, 0.666, 0.5181], ["Ga", 0.3326, 0.9996, 0.5171], ["Ga", 0.1666, 0.1672, 0.5178], ["Ga", 0.3341, 0.4994, 0.5172], ["Ga", 0.4997, 0.8325, 0.5172], ["Ga", 0.4986, 0.3329, 0.5167], ["Ga", 0.6661, 0.6671, 0.5174], ["Ga", 0.8337, 0.9993, 0.5169], ["Ga", 0.6665, 0.1656, 0.5176], ["Ga", 0.8329, 0.4997, 0.5173], ["Ga", 0.0002, 0.8334, 0.5167], ["Ga", 0.0008, 0.3343, 0.5175], ["N", 0.0, 0.5, 0.5043], ["N", 0.1667, 0.8333, 0.5043], ["N", 0.0, 0.0, 0.5043], ["N", 0.1667, 0.3333, 0.5043], ["N", 0.3333, 0.6667, 0.5043], ["N", 0.3333, 0.1667, 0.5043], ["N", 0.5, 0.5, 0.5043], ["N", 0.6667, 0.8333, 0.5043], ["N", 0.5, 0.0, 0.5043], ["N", 0.6667, 0.3333, 0.5043], ["N", 0.8333, 0.6667, 0.5043], ["N", 0.8333, 0.1667, 0.5043], ["Ga", 0.0, 0.5, 0.4645], ["Ga", 0.1667, 0.8333, 0.4645], ["Ga", 0.0, 0.0, 0.4645], ["Ga", 0.1667, 0.3333, 0.4645], ["Ga", 0.3333, 0.6667, 0.4645], ["Ga", 0.3333, 0.1667, 0.4645], ["Ga", 0.5, 0.5, 0.4645], ["Ga", 0.6667, 0.8333, 0.4645], ["Ga", 0.5, 0.0, 0.4645], ["Ga", 0.6667, 0.3333, 0.4645], ["Ga", 0.8333, 0.6667, 0.4645], ["Ga", 0.8333, 0.1667, 0.4645], ["N", 0.1667, 0.6667, 0.4515], ["N", 0.3333, 1.0, 0.4515], ["N", 0.1667, 0.1667, 0.4515], ["N", 0.3333, 0.5, 0.4515], ["N", 0.5, 0.8333, 0.4515], ["N", 0.5, 0.3333, 0.4515], ["N", 0.6667, 0.6667, 0.4515], ["N", 0.8333, 1.0, 0.4515], ["N", 0.6667, 0.1667, 0.4515], ["N", 0.8333, 0.5, 0.4515], ["N", 0.0, 0.8333, 0.4515], ["N", 1.0, 0.3333, 0.4515], ["Ga", 0.1667, 0.6667, 0.4117], ["Ga", 0.3333, 1.0, 0.4117], ["Ga", 0.1667, 0.1667, 0.4117], ["Ga", 0.3333, 0.5, 0.4117], ["Ga", 0.5, 0.8333, 0.4117], ["Ga", 0.5, 0.3333, 0.4117], ["Ga", 0.6667, 0.6667, 0.4117], ["Ga", 0.8333, 1.0, 0.4117], ["Ga", 0.6667, 0.1667, 0.4117], ["Ga", 0.8333, 0.5, 0.4117], ["Ga", 0.0, 0.8333, 0.4117], ["Ga", 1.0, 0.3333, 0.4117], ["N", 0.0, 0.5, 0.3987], ["N", 0.1667, 0.8333, 0.3987], ["N", 0.0, 0.0, 0.3987], ["N", 0.1667, 0.3333, 0.3987], ["N", 0.3333, 0.6667, 0.3987], ["N", 0.3333, 0.1667, 0.3987], ["N", 0.5, 0.5, 0.3987], ["N", 0.6667, 0.8333, 0.3987], ["N", 0.5, 0.0, 0.3987], ["N", 0.6667, 0.3333, 0.3987], ["N", 0.8333, 0.6667, 0.3987], ["N", 0.8333, 0.1667, 0.3987], ["Ga", 0.0, 0.5, 0.359], ["Ga", 0.1667, 0.8333, 0.359], ["Ga", 0.0, 0.0, 0.359], ["Ga", 0.1667, 0.3333, 0.359], ["Ga", 0.3333, 0.6667, 0.359], ["Ga", 0.3333, 0.1667, 0.359], ["Ga", 0.5, 0.5, 0.359], ["Ga", 0.6667, 0.8333, 0.359], ["Ga", 0.5, 0.0, 0.359], ["Ga", 0.6667, 0.3333, 0.359], ["Ga", 0.8333, 0.6667, 0.359], ["Ga", 0.8333, 0.1667, 0.359], ["N", 0.1667, 0.6667, 0.346], ["N", 0.3333, 1.0, 0.346], ["N", 0.1667, 0.1667, 0.346], ["N", 0.3333, 0.5, 0.346], ["N", 0.5, 0.8333, 0.346], ["N", 0.5, 0.3333, 0.346], ["N", 0.6667, 0.6667, 0.346], ["N", 0.8333, 1.0, 0.346], ["N", 0.6667, 0.1667, 0.346], ["N", 0.8333, 0.5, 0.346], ["N", 0.0, 0.8333, 0.346], ["N", 1.0, 0.3333, 0.346], ["H", 0.3333, 1.0, 0.3252], ["H", 0.1667, 0.1667, 0.3252], ["H", 0.3333, 0.5, 0.3252], ["H", 0.5, 0.8333, 0.3252], ["H", 0.6667, 0.6667, 0.3252], ["H", 0.6667, 0.1667, 0.3252], ["H", 0.8333, 0.5, 0.3252], ["H", 0.0, 0.8333, 0.3252], ["H", 1.0, 0.3333, 0.3252], ["Ga", 0.9954, 0.4998, 0.0004], ["Ga", 0.1686, 0.8351, 1.0], ["Ga", 0.0072, 0.0073, 0.9959], ["Ga", 0.169, 0.3386, 0.0019], ["Ga", 0.3334, 0.6652, 0.0018], ["Ga", 0.3375, 0.173, 0.0023], ["Ga", 0.4993, 0.5001, 0.0033], ["Ga", 0.6652, 0.8328, 0.9999], ["Ga", 0.5037, 0.9976, 0.9996], ["Ga", 0.6652, 0.3359, 0.0014], ["Ga", 0.8287, 0.6692, 0.0004], ["Ga", 0.8373, 0.1734, 0.9966], ["N", 0.1645, 0.6664, 0.0121], ["N", 0.3371, 0.0019, 0.012], ["N", 0.1659, 0.1679, 0.0129], ["N", 0.3353, 0.5027, 0.0151], ["N", 0.5009, 0.8335, 0.0141], ["N", 0.5033, 0.3367, 0.0152], ["N", 0.6666, 0.6704, 0.0146], ["N", 0.8362, 0.0031, 0.0092], ["N", 0.6664, 0.1664, 0.0124], ["N", 0.8324, 0.5053, 0.0135], ["N", 0.0004, 0.8364, 0.0114], ["N", 0.9987, 0.3351, 0.013], ["Ga", 0.166, 0.6664, 0.0526], ["Ga", 0.3346, 0.0001, 0.0525], ["Ga", 0.1655, 0.166, 0.0527], ["Ga", 0.3336, 0.5004, 0.0539], ["Ga", 0.5007, 0.8336, 0.0532], ["Ga", 0.5011, 0.3339, 0.054], ["Ga", 0.6671, 0.6677, 0.0535], ["Ga", 0.8344, 0.0011, 0.0512], ["Ga", 0.6668, 0.1662, 0.0522], ["Ga", 0.8332, 0.5011, 0.053], ["Ga", 0.9998, 0.8341, 0.0519], ["Ga", 0.9989, 0.3329, 0.0526], ["N", 0.0, 0.5, 0.0658], ["N", 0.1667, 0.8333, 0.0658], ["N", 0.0, 0.0, 0.0658], ["N", 0.1667, 0.3333, 0.0658], ["N", 0.3333, 0.6667, 0.0658], ["N", 0.3333, 0.1667, 0.0658], ["N", 0.5, 0.5, 0.0658], ["N", 0.6667, 0.8333, 0.0658], ["N", 0.5, 0.0, 0.0658], ["N", 0.6667, 0.3333, 0.0658], ["N", 0.8333, 0.6667, 0.0658], ["N", 0.8333, 0.1667, 0.0658], ["Ga", 0.0, 0.5, 0.1055], ["Ga", 0.1667, 0.8333, 0.1055], ["Ga", 0.0, 0.0, 0.1055], ["Ga", 0.1667, 0.3333, 0.1055], ["Ga", 0.3333, 0.6667, 0.1055], ["Ga", 0.3333, 0.1667, 0.1055], ["Ga", 0.5, 0.5, 0.1055], ["Ga", 0.6667, 0.8333, 0.1055], ["Ga", 0.5, 0.0, 0.1055], ["Ga", 0.6667, 0.3333, 0.1055], ["Ga", 0.8333, 0.6667, 0.1055], ["Ga", 0.8333, 0.1667, 0.1055], ["N", 0.1667, 0.6667, 0.1185], ["N", 0.3333, 1.0, 0.1185], ["N", 0.1667, 0.1667, 0.1185], ["N", 0.3333, 0.5, 0.1185], ["N", 0.5, 0.8333, 0.1185], ["N", 0.5, 0.3333, 0.1185], ["N", 0.6667, 0.6667, 0.1185], ["N", 0.8333, 1.0, 0.1185], ["N", 0.6667, 0.1667, 0.1185], ["N", 0.8333, 0.5, 0.1185], ["N", 0.0, 0.8333, 0.1185], ["N", 1.0, 0.3333, 0.1185], ["Ga", 0.1667, 0.6667, 0.1583], ["Ga", 0.3333, 1.0, 0.1583], ["Ga", 0.1667, 0.1667, 0.1583], ["Ga", 0.3333, 0.5, 0.1583], ["Ga", 0.5, 0.8333, 0.1583], ["Ga", 0.5, 0.3333, 0.1583], ["Ga", 0.6667, 0.6667, 0.1583], ["Ga", 0.8333, 1.0, 0.1583], ["Ga", 0.6667, 0.1667, 0.1583], ["Ga", 0.8333, 0.5, 0.1583], ["Ga", 0.0, 0.8333, 0.1583], ["Ga", 1.0, 0.3333, 0.1583], ["N", 0.0, 0.5, 0.1713], ["N", 0.1667, 0.8333, 0.1713], ["N", 0.0, 0.0, 0.1713], ["N", 0.1667, 0.3333, 0.1713], ["N", 0.3333, 0.6667, 0.1713], ["N", 0.3333, 0.1667, 0.1713], ["N", 0.5, 0.5, 0.1713], ["N", 0.6667, 0.8333, 0.1713], ["N", 0.5, 0.0, 0.1713], ["N", 0.6667, 0.3333, 0.1713], ["N", 0.8333, 0.6667, 0.1713], ["N", 0.8333, 0.1667, 0.1713], ["Ga", 0.0, 0.5, 0.2111], ["Ga", 0.1667, 0.8333, 0.2111], ["Ga", 0.0, 0.0, 0.2111], ["Ga", 0.1667, 0.3333, 0.2111], ["Ga", 0.3333, 0.6667, 0.2111], ["Ga", 0.3333, 0.1667, 0.2111], ["Ga", 0.5, 0.5, 0.2111], ["Ga", 0.6667, 0.8333, 0.2111], ["Ga", 0.5, 0.0, 0.2111], ["Ga", 0.6667, 0.3333, 0.2111], ["Ga", 0.8333, 0.6667, 0.2111], ["Ga", 0.8333, 0.1667, 0.2111], ["N", 0.1667, 0.6667, 0.2241], ["N", 0.3333, 1.0, 0.2241], ["N", 0.1667, 0.1667, 0.2241], ["N", 0.3333, 0.5, 0.2241], ["N", 0.5, 0.8333, 0.2241], ["N", 0.5, 0.3333, 0.2241], ["N", 0.6667, 0.6667, 0.2241], ["N", 0.8333, 1.0, 0.2241], ["N", 0.6667, 0.1667, 0.2241], ["N", 0.8333, 0.5, 0.2241], ["N", 0.0, 0.8333, 0.2241], ["N", 1.0, 0.3333, 0.2241], ["H", 0.3333, 1.0, 0.2448], ["H", 0.1667, 0.1667, 0.2448], ["H", 0.3333, 0.5, 0.2448], ["H", 0.5, 0.8333, 0.2448], ["H", 0.6667, 0.6667, 0.2448], ["H", 0.6667, 0.1667, 0.2448], ["H", 0.8333, 0.5, 0.2448], ["H", 0.0, 0.8333, 0.2448], ["H", 1.0, 0.3333, 0.2448], ["O", 0.4273, 0.9264, 0.6062], ["O", 0.9806, 0.8171, 0.6474], ["N", 0.8525, 0.8738, 0.7915], ["O", 0.0517, 0.9735, 0.9592], ["O", 0.237, 0.6106, 0.8259], ["O", 0.9171, 0.9971, 0.8406], ["Si", 0.0877, 0.4811, 0.9023], ["P", 0.6967, 0.7847, 0.7825], ["O", 0.7182, 0.4509, 0.7572], ["O", 0.6558, 0.0982, 0.6247], ["O", 0.8802, 0.5464, 0.8592], ["O", 0.5188, 0.9524, 0.962], ["P", 0.9284, 0.9111, 0.8197], ["Si", 0.3373, 0.2271, 0.9363], ["O", 0.4277, 0.79, 0.749], ["O", 0.2136, 0.2623, 0.9283], ["O", 0.9194, 0.3269, 0.6499], ["P", 0.2086, 0.7144, 0.8145], ["N", 0.023, 0.5978, 0.9074], ["O", 0.6924, 0.4283, 0.7048], ["O", 0.6784, 0.8929, 0.6069], ["O", 0.3584, 0.6381, 0.6058], ["O", 0.6966, 0.4504, 0.6417], ["O", 0.9501, 0.476, 0.9634], ["O", 0.6266, 0.0262, 0.7424], ["O", 0.1843, 0.6952, 0.7341], ["O", 0.0894, 0.9553, 0.8124], ["O", 0.3624, 0.2321, 0.9677], ["O", 0.1903, 0.0367, 0.7674], ["O", 0.6214, 0.6164, 0.9218], ["Si", 0.9341, 0.6842, 0.6678], ["P", 0.1145, 0.759, 0.8996], ["P", 0.0075, 0.8614, 0.7175], ["P", 0.7456, 0.1382, 0.7213], ["O", 0.2128, 0.0843, 0.6555], ["P", 0.9838, 0.4629, 0.6367], ["O", 0.1163, 0.8159, 0.6069], ["O", 0.7833, 0.6841, 0.9629], ["P", 0.717, 0.7913, 0.7162], ["O", 0.4324, 0.0783, 0.6449], ["O", 0.1396, 0.0105, 0.7188], ["Si", 0.6489, 0.9472, 0.6754], ["O", 0.0655, 0.3654, 0.9254], ["P", 0.8118, 0.3516, 0.9522], ["O", 0.9705, 0.5752, 0.6548], ["O", 0.6733, 0.0864, 0.6928], ["P", 0.9872, 0.8241, 0.616], ["O", 0.4459, 0.779, 0.8702], ["P", 0.5801, 0.3917, 0.6227], ["O", 0.3817, 0.208, 0.7336], ["N", 0.8812, 0.8784, 0.7125], ["O", 0.5546, 0.4937, 0.6053], ["P", 0.7681, 0.4215, 0.7322], ["O", 0.7238, 0.4797, 0.8963], ["P", 0.2059, 0.094, 0.7977], ["N", 0.68, 0.8176, 0.7478], ["P", 0.9668, 0.6888, 0.847], ["O", 0.199, 0.2197, 0.8014], ["O", 0.5091, 0.4843, 0.8759], ["P", 0.4967, 0.9975, 0.6325], ["O", 0.5498, 0.0793, 0.8233], ["O", 0.992, 0.9593, 0.6069], ["O", 0.811, 0.355, 0.9212], ["O", 0.0662, 0.7884, 0.8703], ["P", 0.4176, 0.0082, 0.8094], ["O", 0.7214, 0.2596, 0.7291], ["O", 0.0117, 0.1798, 0.9626], ["Si", 0.5813, 0.4732, 0.904], ["P", 0.0378, 0.6616, 0.7256], ["O", 0.1985, 0.7248, 0.7831], ["P", 0.3618, 0.7466, 0.8945], ["O", 0.6033, 0.6413, 0.7906], ["O", 0.4707, 0.7895, 0.9205], ["O", 0.3377, 0.237, 0.8617], ["O", 0.1877, 0.376, 0.6071], ["O", 0.5079, 0.908, 0.6556], ["P", 0.486, 0.8079, 0.9518], ["O", 0.3045, 0.9463, 0.7371], ["O", 0.1924, 0.8537, 0.9616], ["Si", 0.8645, 0.4676, 0.8924], ["O", 0.0538, 0.6843, 0.823], ["P", 0.7572, 0.0321, 0.6219], ["O", 0.6651, 0.6295, 0.7187], ["O", 0.4343, 0.3003, 0.6384], ["O", 0.3414, 0.5022, 0.6486], ["O", 0.4743, 0.3293, 0.9192], ["O", 0.6163, 0.8847, 0.7864], ["Si", 0.2998, 0.8222, 0.7572], ["P", 0.2718, 0.0674, 0.7391], ["O", 0.8848, 0.7542, 0.8357], ["O", 0.6863, 0.3613, 0.9637], ["O", 0.1485, 0.5475, 0.634], ["N", 0.0325, 0.7515, 0.6977], ["O", 0.7976, 0.2131, 0.9617], ["P", 0.3265, 0.1419, 0.6361], ["O", 0.4097, 0.9556, 0.7801], ["P", 0.6383, 0.6512, 0.9528], ["O", 0.3448, 0.1023, 0.8083], ["O", 0.3502, 0.6931, 0.9643], ["O", 0.009, 0.7722, 0.7436], ["O", 0.7761, 0.6399, 0.6761], ["O", 0.5199, 0.5198, 0.9659], ["P", 0.2677, 0.5111, 0.625], ["O", 0.539, 0.4158, 0.8281], ["O", 0.9591, 0.3939, 0.8811], ["O", 0.7766, 0.0023, 0.6517], ["P", 0.5833, 0.884, 0.7556], ["O", 0.5875, 0.2829, 0.6033], ["N", 0.6313, 0.8251, 0.6959], ["P", 0.1212, 0.3004, 0.9464], ["O", 0.2946, 0.1098, 0.6059], ["O", 0.5084, 0.4668, 0.6813], ["P", 0.455, 0.3693, 0.8525], ["O", 0.9334, 0.467, 0.6073], ["O", 0.8526, 0.6971, 0.6056], ["P", 0.6455, 0.5305, 0.6929], ["O", 0.0603, 0.84, 0.9185], ["N", 0.6217, 0.7884, 0.9601], ["O", 0.3014, 0.8694, 0.8252], ["N", 0.9325, 0.5052, 0.7261], ["O", 0.8804, 0.1491, 0.7251], ["O", 0.2683, 0.0592, 0.9288], ["N", 0.2736, 0.8217, 0.9014], ["P", 0.1448, 0.9345, 0.9437], ["O", 0.2564, 0.5792, 0.8985], ["O", 0.8787, 0.1432, 0.606], ["O", 0.2149, 0.4135, 0.9667]]}, "structure_after_r2scan": {"lattice_angstrom": [[9.567, 5.524, 0.0], [-9.567, 5.524, 0.0], [0.0, 0.0, 49.22]], "sites_fractional": [["Ga", 0.9978, 0.5006, 0.572], ["Ga", 0.1634, 0.8325, 0.5706], ["Ga", 0.0013, 0.9994, 0.5697], ["Ga", 0.1702, 0.3388, 0.5707], ["Ga", 0.3332, 0.6622, 0.5707], ["Ga", 0.3337, 0.1666, 0.5697], ["Ga", 0.5039, 0.4985, 0.5694], ["Ga", 0.6689, 0.8389, 0.5701], ["Ga", 0.4928, 0.9925, 0.5701], ["Ga", 0.6631, 0.331, 0.5695], ["Ga", 0.8334, 0.669, 0.5687], ["Ga", 0.8405, 0.1681, 0.5691], ["N", 0.1661, 0.6662, 0.5583], ["N", 0.331, 0.9977, 0.5571], ["N", 0.1663, 0.169, 0.558], ["N", 0.338, 0.4996, 0.5565], ["N", 0.4988, 0.8307, 0.5573], ["N", 0.4974, 0.3299, 0.5556], ["N", 0.6671, 0.6717, 0.5572], ["N", 0.8365, 0.0005, 0.5563], ["N", 0.666, 0.1614, 0.5588], ["N", 0.8311, 0.4991, 0.5575], ["N", 0.0014, 0.8346, 0.5554], ["N", 0.0015, 0.3372, 0.5574], ["Ga", 0.1664, 0.6666, 0.5182], ["Ga", 0.3326, 0.9994, 0.5175], ["Ga", 0.1666, 0.1673, 0.5179], ["Ga", 0.3341, 0.4999, 0.5174], ["Ga", 0.4996, 0.8325, 0.5176], ["Ga", 0.4992, 0.3329, 0.5168], ["Ga", 0.6666, 0.6676, 0.5175], ["Ga", 0.8339, 0.9995, 0.5171], ["Ga", 0.6663, 0.1656, 0.5179], ["Ga", 0.8335, 0.5, 0.5176], ["Ga", 0.0006, 0.8338, 0.5168], ["Ga", 0.0007, 0.3346, 0.5176], ["N", 0.0, 0.5, 0.5043], ["N", 0.1667, 0.8333, 0.5043], ["N", 0.0, 0.0, 0.5043], ["N", 0.1667, 0.3333, 0.5043], ["N", 0.3333, 0.6667, 0.5043], ["N", 0.3333, 0.1667, 0.5043], ["N", 0.5, 0.5, 0.5043], ["N", 0.6667, 0.8333, 0.5043], ["N", 0.5, 0.0, 0.5043], ["N", 0.6667, 0.3333, 0.5043], ["N", 0.8333, 0.6667, 0.5043], ["N", 0.8333, 0.1667, 0.5043], ["Ga", 0.0, 0.5, 0.4645], ["Ga", 0.1667, 0.8333, 0.4645], ["Ga", 0.0, 0.0, 0.4645], ["Ga", 0.1667, 0.3333, 0.4645], ["Ga", 0.3333, 0.6667, 0.4645], ["Ga", 0.3333, 0.1667, 0.4645], ["Ga", 0.5, 0.5, 0.4645], ["Ga", 0.6667, 0.8333, 0.4645], ["Ga", 0.5, 0.0, 0.4645], ["Ga", 0.6667, 0.3333, 0.4645], ["Ga", 0.8333, 0.6667, 0.4645], ["Ga", 0.8333, 0.1667, 0.4645], ["N", 0.1667, 0.6667, 0.4515], ["N", 0.3333, 1.0, 0.4515], ["N", 0.1667, 0.1667, 0.4515], ["N", 0.3333, 0.5, 0.4515], ["N", 0.5, 0.8333, 0.4515], ["N", 0.5, 0.3333, 0.4515], ["N", 0.6667, 0.6667, 0.4515], ["N", 0.8333, 1.0, 0.4515], ["N", 0.6667, 0.1667, 0.4515], ["N", 0.8333, 0.5, 0.4515], ["N", 0.0, 0.8333, 0.4515], ["N", 1.0, 0.3333, 0.4515], ["Ga", 0.1667, 0.6667, 0.4117], ["Ga", 0.3333, 1.0, 0.4117], ["Ga", 0.1667, 0.1667, 0.4117], ["Ga", 0.3333, 0.5, 0.4117], ["Ga", 0.5, 0.8333, 0.4117], ["Ga", 0.5, 0.3333, 0.4117], ["Ga", 0.6667, 0.6667, 0.4117], ["Ga", 0.8333, 1.0, 0.4117], ["Ga", 0.6667, 0.1667, 0.4117], ["Ga", 0.8333, 0.5, 0.4117], ["Ga", 0.0, 0.8333, 0.4117], ["Ga", 1.0, 0.3333, 0.4117], ["N", 0.0, 0.5, 0.3987], ["N", 0.1667, 0.8333, 0.3987], ["N", 0.0, 0.0, 0.3987], ["N", 0.1667, 0.3333, 0.3987], ["N", 0.3333, 0.6667, 0.3987], ["N", 0.3333, 0.1667, 0.3987], ["N", 0.5, 0.5, 0.3987], ["N", 0.6667, 0.8333, 0.3987], ["N", 0.5, 0.0, 0.3987], ["N", 0.6667, 0.3333, 0.3987], ["N", 0.8333, 0.6667, 0.3987], ["N", 0.8333, 0.1667, 0.3987], ["Ga", 0.0, 0.5, 0.359], ["Ga", 0.1667, 0.8333, 0.359], ["Ga", 0.0, 0.0, 0.359], ["Ga", 0.1667, 0.3333, 0.359], ["Ga", 0.3333, 0.6667, 0.359], ["Ga", 0.3333, 0.1667, 0.359], ["Ga", 0.5, 0.5, 0.359], ["Ga", 0.6667, 0.8333, 0.359], ["Ga", 0.5, 0.0, 0.359], ["Ga", 0.6667, 0.3333, 0.359], ["Ga", 0.8333, 0.6667, 0.359], ["Ga", 0.8333, 0.1667, 0.359], ["N", 0.1667, 0.6667, 0.346], ["N", 0.3333, 1.0, 0.346], ["N", 0.1667, 0.1667, 0.346], ["N", 0.3333, 0.5, 0.346], ["N", 0.5, 0.8333, 0.346], ["N", 0.5, 0.3333, 0.346], ["N", 0.6667, 0.6667, 0.346], ["N", 0.8333, 1.0, 0.346], ["N", 0.6667, 0.1667, 0.346], ["N", 0.8333, 0.5, 0.346], ["N", 0.0, 0.8333, 0.346], ["N", 1.0, 0.3333, 0.346], ["H", 0.3333, 1.0, 0.3252], ["H", 0.1667, 0.1667, 0.3252], ["H", 0.3333, 0.5, 0.3252], ["H", 0.5, 0.8333, 0.3252], ["H", 0.6667, 0.6667, 0.3252], ["H", 0.6667, 0.1667, 0.3252], ["H", 0.8333, 0.5, 0.3252], ["H", 0.0, 0.8333, 0.3252], ["H", 1.0, 0.3333, 0.3252], ["Ga", 0.9943, 0.4976, 0.9998], ["Ga", 0.169, 0.8343, 0.9996], ["Ga", 0.0083, 0.0091, 0.9941], ["Ga", 0.1688, 0.3371, 0.0019], ["Ga", 0.3326, 0.664, 0.0019], ["Ga", 0.3377, 0.1711, 0.0017], ["Ga", 0.4997, 0.4989, 0.0034], ["Ga", 0.6646, 0.83, 0.9997], ["Ga", 0.5036, 0.995, 0.9987], ["Ga", 0.6644, 0.3337, 0.0013], ["Ga", 0.8303, 0.6689, 0.0008], ["Ga", 0.837, 0.1704, 0.9966], ["N", 0.1635, 0.6647, 0.012], ["N", 0.3379, 0.0004, 0.0119], ["N", 0.1668, 0.1666, 0.0125], ["N", 0.3351, 0.5014, 0.015], ["N", 0.501, 0.8321, 0.014], ["N", 0.5026, 0.335, 0.0151], ["N", 0.6669, 0.6691, 0.0148], ["N", 0.8358, 0.0006, 0.0092], ["N", 0.6656, 0.164, 0.0123], ["N", 0.8323, 0.5037, 0.0135], ["N", 0.0018, 0.8372, 0.0111], ["N", 0.9986, 0.3337, 0.0129], ["Ga", 0.1655, 0.6661, 0.0525], ["Ga", 0.3349, 0.0, 0.0523], ["Ga", 0.1655, 0.1656, 0.0524], ["Ga", 0.3336, 0.5003, 0.0539], ["Ga", 0.5009, 0.8338, 0.0531], ["Ga", 0.5009, 0.3336, 0.0539], ["Ga", 0.6671, 0.6676, 0.0536], ["Ga", 0.8345, 0.0006, 0.051], ["Ga", 0.6664, 0.1656, 0.0521], ["Ga", 0.8333, 0.5009, 0.0529], ["Ga", 0.0001, 0.8346, 0.0516], ["Ga", 0.9988, 0.3329, 0.0525], ["N", 0.0, 0.5, 0.0658], ["N", 0.1667, 0.8333, 0.0658], ["N", 0.0, 0.0, 0.0658], ["N", 0.1667, 0.3333, 0.0658], ["N", 0.3333, 0.6667, 0.0658], ["N", 0.3333, 0.1667, 0.0658], ["N", 0.5, 0.5, 0.0658], ["N", 0.6667, 0.8333, 0.0658], ["N", 0.5, 0.0, 0.0658], ["N", 0.6667, 0.3333, 0.0658], ["N", 0.8333, 0.6667, 0.0658], ["N", 0.8333, 0.1667, 0.0658], ["Ga", 0.0, 0.5, 0.1055], ["Ga", 0.1667, 0.8333, 0.1055], ["Ga", 0.0, 0.0, 0.1055], ["Ga", 0.1667, 0.3333, 0.1055], ["Ga", 0.3333, 0.6667, 0.1055], ["Ga", 0.3333, 0.1667, 0.1055], ["Ga", 0.5, 0.5, 0.1055], ["Ga", 0.6667, 0.8333, 0.1055], ["Ga", 0.5, 0.0, 0.1055], ["Ga", 0.6667, 0.3333, 0.1055], ["Ga", 0.8333, 0.6667, 0.1055], ["Ga", 0.8333, 0.1667, 0.1055], ["N", 0.1667, 0.6667, 0.1185], ["N", 0.3333, 1.0, 0.1185], ["N", 0.1667, 0.1667, 0.1185], ["N", 0.3333, 0.5, 0.1185], ["N", 0.5, 0.8333, 0.1185], ["N", 0.5, 0.3333, 0.1185], ["N", 0.6667, 0.6667, 0.1185], ["N", 0.8333, 1.0, 0.1185], ["N", 0.6667, 0.1667, 0.1185], ["N", 0.8333, 0.5, 0.1185], ["N", 0.0, 0.8333, 0.1185], ["N", 1.0, 0.3333, 0.1185], ["Ga", 0.1667, 0.6667, 0.1583], ["Ga", 0.3333, 1.0, 0.1583], ["Ga", 0.1667, 0.1667, 0.1583], ["Ga", 0.3333, 0.5, 0.1583], ["Ga", 0.5, 0.8333, 0.1583], ["Ga", 0.5, 0.3333, 0.1583], ["Ga", 0.6667, 0.6667, 0.1583], ["Ga", 0.8333, 1.0, 0.1583], ["Ga", 0.6667, 0.1667, 0.1583], ["Ga", 0.8333, 0.5, 0.1583], ["Ga", 0.0, 0.8333, 0.1583], ["Ga", 1.0, 0.3333, 0.1583], ["N", 0.0, 0.5, 0.1713], ["N", 0.1667, 0.8333, 0.1713], ["N", 0.0, 0.0, 0.1713], ["N", 0.1667, 0.3333, 0.1713], ["N", 0.3333, 0.6667, 0.1713], ["N", 0.3333, 0.1667, 0.1713], ["N", 0.5, 0.5, 0.1713], ["N", 0.6667, 0.8333, 0.1713], ["N", 0.5, 0.0, 0.1713], ["N", 0.6667, 0.3333, 0.1713], ["N", 0.8333, 0.6667, 0.1713], ["N", 0.8333, 0.1667, 0.1713], ["Ga", 0.0, 0.5, 0.2111], ["Ga", 0.1667, 0.8333, 0.2111], ["Ga", 0.0, 0.0, 0.2111], ["Ga", 0.1667, 0.3333, 0.2111], ["Ga", 0.3333, 0.6667, 0.2111], ["Ga", 0.3333, 0.1667, 0.2111], ["Ga", 0.5, 0.5, 0.2111], ["Ga", 0.6667, 0.8333, 0.2111], ["Ga", 0.5, 0.0, 0.2111], ["Ga", 0.6667, 0.3333, 0.2111], ["Ga", 0.8333, 0.6667, 0.2111], ["Ga", 0.8333, 0.1667, 0.2111], ["N", 0.1667, 0.6667, 0.2241], ["N", 0.3333, 1.0, 0.2241], ["N", 0.1667, 0.1667, 0.2241], ["N", 0.3333, 0.5, 0.2241], ["N", 0.5, 0.8333, 0.2241], ["N", 0.5, 0.3333, 0.2241], ["N", 0.6667, 0.6667, 0.2241], ["N", 0.8333, 1.0, 0.2241], ["N", 0.6667, 0.1667, 0.2241], ["N", 0.8333, 0.5, 0.2241], ["N", 0.0, 0.8333, 0.2241], ["N", 1.0, 0.3333, 0.2241], ["H", 0.3333, 1.0, 0.2448], ["H", 0.1667, 0.1667, 0.2448], ["H", 0.3333, 0.5, 0.2448], ["H", 0.5, 0.8333, 0.2448], ["H", 0.6667, 0.6667, 0.2448], ["H", 0.6667, 0.1667, 0.2448], ["H", 0.8333, 0.5, 0.2448], ["H", 0.0, 0.8333, 0.2448], ["H", 1.0, 0.3333, 0.2448], ["O", 0.4281, 0.9279, 0.6069], ["O", 0.9757, 0.8235, 0.6481], ["N", 0.8521, 0.8747, 0.7947], ["O", 0.0559, 0.9642, 0.958], ["O", 0.2169, 0.602, 0.8299], ["O", 0.8789, 0.9676, 0.8461], ["Si", 0.0754, 0.4552, 0.9019], ["P", 0.6987, 0.7985, 0.7838], ["O", 0.784, 0.461, 0.7631], ["O", 0.6555, 0.1009, 0.6246], ["O", 0.8782, 0.5286, 0.858], ["O", 0.515, 0.9411, 0.9613], ["P", 0.9093, 0.8976, 0.8246], ["Si", 0.3349, 0.2165, 0.9354], ["O", 0.4429, 0.8216, 0.7511], ["O", 0.2025, 0.2406, 0.9291], ["O", 0.8936, 0.3387, 0.6497], ["P", 0.2017, 0.7103, 0.8166], ["N", 0.0159, 0.5779, 0.9064], ["O", 0.6853, 0.4351, 0.7148], ["O", 0.6826, 0.8987, 0.6071], ["O", 0.3338, 0.6376, 0.607], ["O", 0.7184, 0.4964, 0.6405], ["O", 0.9464, 0.4688, 0.963], ["O", 0.6444, 0.0543, 0.7439], ["O", 0.1993, 0.7183, 0.7362], ["O", 0.0745, 0.9517, 0.8205], ["O", 0.3659, 0.2197, 0.9666], ["O", 0.1764, 0.0232, 0.775], ["O", 0.6311, 0.611, 0.9226], ["Si", 0.9523, 0.7018, 0.6702], ["P", 0.1119, 0.7388, 0.8986], ["P", 0.0187, 0.8826, 0.7191], ["P", 0.764, 0.1497, 0.7211], ["O", 0.2238, 0.1068, 0.655], ["P", 0.9913, 0.4763, 0.6388], ["O", 0.1204, 0.8285, 0.6077], ["O", 0.7864, 0.6806, 0.9637], ["P", 0.7255, 0.8082, 0.7177], ["O", 0.4322, 0.0786, 0.6456], ["O", 0.1417, 0.0335, 0.7255], ["Si", 0.6556, 0.958, 0.6762], ["O", 0.0494, 0.3405, 0.926], ["P", 0.8074, 0.3436, 0.952], ["O", 0.9978, 0.6017, 0.6559], ["O", 0.6816, 0.0981, 0.6934], ["P", 0.9892, 0.8335, 0.6167], ["O", 0.4395, 0.7307, 0.8706], ["P", 0.5976, 0.4131, 0.6234], ["O", 0.3714, 0.2254, 0.7463], ["N", 0.8881, 0.8886, 0.7122], ["O", 0.5503, 0.4951, 0.6048], ["P", 0.8029, 0.4405, 0.7346], ["O", 0.714, 0.4648, 0.894], ["P", 0.1886, 0.0869, 0.8047], ["N", 0.6941, 0.844, 0.7491], ["P", 0.957, 0.6743, 0.8469], ["O", 0.1768, 0.2104, 0.8068], ["O", 0.5092, 0.5082, 0.8782], ["P", 0.4981, 0.9998, 0.6331], ["O", 0.536, 0.0807, 0.8304], ["O", 0.9969, 0.9701, 0.6074], ["O", 0.8003, 0.3447, 0.9213], ["O", 0.0583, 0.7708, 0.8705], ["P", 0.4068, 0.009, 0.8154], ["O", 0.7663, 0.2853, 0.7274], ["O", 0.0054, 0.1632, 0.9641], ["Si", 0.5786, 0.4695, 0.9032], ["P", 0.0584, 0.6892, 0.7253], ["O", 0.2103, 0.727, 0.7852], ["P", 0.3547, 0.7141, 0.8943], ["O", 0.596, 0.6544, 0.7895], ["O", 0.4645, 0.7686, 0.9206], ["O", 0.2536, 0.335, 0.8712], ["O", 0.1775, 0.3744, 0.6069], ["O", 0.5126, 0.9139, 0.6565], ["P", 0.4831, 0.7961, 0.9515], ["O", 0.3072, 0.9665, 0.7421], ["O", 0.1992, 0.8487, 0.9615], ["Si", 0.8555, 0.4504, 0.8913], ["O", 0.0452, 0.6856, 0.8217], ["P", 0.7592, 0.0379, 0.6221], ["O", 0.6725, 0.6475, 0.7224], ["O", 0.4627, 0.3121, 0.6412], ["O", 0.3617, 0.4951, 0.6445], ["O", 0.4664, 0.3238, 0.9175], ["O", 0.6309, 0.9097, 0.7879], ["Si", 0.3089, 0.8405, 0.7607], ["P", 0.2659, 0.0799, 0.7474], ["O", 0.8673, 0.7358, 0.838], ["O", 0.6826, 0.3534, 0.9639], ["O", 0.1508, 0.5226, 0.6421], ["N", 0.0637, 0.7899, 0.6982], ["O", 0.7958, 0.2063, 0.9617], ["P", 0.3424, 0.1597, 0.6369], ["O", 0.4078, 0.9692, 0.7854], ["P", 0.6416, 0.645, 0.9533], ["O", 0.3271, 0.0975, 0.8164], ["O", 0.3485, 0.6819, 0.9646], ["O", 0.0133, 0.7837, 0.7441], ["O", 0.7994, 0.6368, 0.6832], ["O", 0.5225, 0.5133, 0.9662], ["P", 0.2659, 0.5042, 0.6257], ["O", 0.428, 0.4629, 0.8295], ["O", 0.9442, 0.3683, 0.8813], ["O", 0.7809, 0.0112, 0.652], ["P", 0.5995, 0.9121, 0.7573], ["O", 0.6154, 0.3063, 0.6052], ["N", 0.6377, 0.8357, 0.6967], ["P", 0.1123, 0.2818, 0.9466], ["O", 0.3162, 0.1349, 0.6064], ["O", 0.5286, 0.4803, 0.6841], ["P", 0.3833, 0.4316, 0.8575], ["O", 0.9722, 0.5039, 0.6086], ["O", 0.8563, 0.7099, 0.6051], ["P", 0.6587, 0.5413, 0.6985], ["O", 0.0652, 0.8244, 0.9183], ["N", 0.6206, 0.7802, 0.9603], ["O", 0.2929, 0.8621, 0.8289], ["N", 0.951, 0.5352, 0.7204], ["O", 0.8898, 0.1412, 0.7237], ["O", 0.2706, 0.049, 0.9273], ["N", 0.2708, 0.7962, 0.8988], ["P", 0.1491, 0.9245, 0.9427], ["O", 0.246, 0.5502, 0.9001], ["O", 0.8798, 0.1501, 0.6063], ["O", 0.2083, 0.3989, 0.966]]}, "definitions": "The barrier for holes is the channel's valence edge less the insulator's, and that for electrons is the insulator's conduction edge less the channel's. By our own rule, the glass's valence edge passes over one filled level for every 20 anions, which in oxides usually puts it 0.2 to 0.7 eV under the highest, and with nitrogen can put it further. Its conduction edge passes over up to as many empty levels that are spread over fewer than ten atoms.", "run_times": ["r²SCAN and HSE06 on the channel's crystal (4 atoms): 11 s on 16 vCPUs (Intel Xeon).", "melt, quench and vibrations of the glass with PET-MAD, 6 runs (115 atoms): 2,274 to 3,278 s each on 4 vCPUs (AMD EPYC).", "r²SCAN relaxation of the glass in the DFT code, 4 runs (115 atoms): 435 to 1,840 s each on 16 vCPUs (Intel Xeon).", "levels of the glass in the DFT code, once with HSE06 and twice with dielectric-dependent PBE0, 4 runs (115 atoms): 357 to 500 s each on 16 vCPUs (Intel Xeon).", "r²SCAN relaxation of the glass in the DFT code, with no result, 2 runs: 2,215 to 2,988 s each on 16 vCPUs (Intel Xeon).", "melt and quench of the insulator on the channel with PET-MAD, 10 runs (295 atoms): 1,268 to 2,234 s each on 16 vCPUs (AMD EPYC).", "r²SCAN relaxation of the stack in the DFT code, 10 runs (385 atoms): 686 to 2,005 s each on 16 vCPUs (Intel Xeon)."]}